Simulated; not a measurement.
{"formula": "Eu2Cl5", "space_group": "C2/c", "property": "Mössbauer parameters", "of": {"nucleus": "151Eu"}, "method": {"name": "r²SCAN+rVV10", "program": "dft", "known_error": "In our tests its isomer shifts missed 26 measured ones by 1.3 mm/s on average, of a range of 14."}, "notes": ["The parameters are for atoms at rest. Velocities are for the γ ray of 21.54 keV. The coupling is eQVzz, for the ground level's tabulated quadrupole moment Q of +903 mb (Stone, IAEA, INDC(NDS)-0833, 2021).", "The isomer shift is against EuF₃, from the density at the nucleus by a straight line that is fitted to the measured shifts of 26 sites. It spreads the shifts of Eu(II) about half as widely again as they are measured. For Eu(III) it has held only in oxides and a fluoride. Beside Cl and Br, r²SCAN left that ion partly divalent, and its shift 4 mm/s too low. We haven't compared this nucleus's calculated couplings with measured ones.", "Spin–orbit coupling is left out, which can move the gradients at and beside Eu. In our tests it moved some heavy elements' by next to nothing, and Bi's in Bi₂Se₃ by over half.", "The gradients are those of the magnetic state, whose order, uneven filling of the orbitals or slight distortion can give a site a gradient or an asymmetry that the structure's symmetry forbids.", "In a metal, Eu that is really trivalent or of intermediate valence can come out too nearly divalent, with a shift that is several mm/s too low.", "The remaining notes are on the crystal's structure and ground state.", "r²SCAN can make the volume of a compound of divalent Eu 5% too small."], "caution": "The crystal's structure or ground state is in some doubt; see the notes after the results.", "values": {"sites": {"Eu": {"isomer_shift_mm_per_s": -6.6, "quadrupole_coupling_mm_per_s": null}}}, "structure": {"cell": {"a": 15.248, "b": 6.39, "c": 7.245, "beta": 98.02}, "sites": [["Eu", "8f", 0.1135, 0.2242, 0.0855], ["Cl", "4e", 0, 0.9251, 0.25], ["Cl", "8f", 0.0861, 0.3761, 0.4319], ["Cl", "8f", 0.2183, 0.0795, 0.8196]], "relaxed_in": "r²SCAN+rVV10", "starting_structure": "a guess, made by putting other elements into another crystal's structure, and relaxing or resizing it with learned potentials"}, "ground_state": {"method": "r²SCAN+rVV10", "program": "dft", "energy_above_hull_meV_per_atom": 0, "magnetic_order": "ferromagnetic", "kind_of_order_is_decided_in_this_method": false}, "notes_on_the_results": {"notes": ["At Eu the calculation gives a quadrupole coupling eQVzz of −5.99 mm/s, from Vzz = −4.77 at 26° to its shortest bond (to Cl) and η = 0.24, with Vzz in 10²¹ V/m².", "No quadrupole coupling is given as a value, since the f shell isn't half full, and this calculation can't be relied on for which of its orbitals are filled.", "No hyperfine field is given, since in our tests at Eu and Gd its contact part was 3 to 8 times the whole measured field.", "The remaining notes are on the crystal's structure and ground state.", "The magnetic order is undecided, since the lowest states are too close to rank with confidence.", "r²SCAN puts europium's filled 4f states too high, which often closes a gap, and then makes its magnetic order unreliable. In that functional the crystal's electrons nearly fill whole bands, so the real one may well be a semiconductor.", "r²SCAN+rVV10 can choose the wrong magnetic order in a metal."]}, "run_times": {"this_property": ["r²SCAN+rVV10 single point with electric field gradients, 2 runs (14 atoms, spin-polarised): 2.4 min (288 k-points) and 4.1 min (540 k-points) on 16 vCPUs (Intel Xeon)."]}}